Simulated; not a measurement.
{"formula": "KCu4F8", "space_group": "C2/m", "property": "relaxed structure and formation energy", "method": {"name": "r²SCAN", "program": "dft", "known_error": "On oxides and halides in our tests, it missed measured formation enthalpies by 0.07 eV per atom and volumes by 1% on average. Its competing phases and elements may have used any of our builds. Put on one zero, their energies agreed within 0.13 meV per atom in nine of ten, but about one magnetic run in fifty ended in another state."}, "notes": ["A learned potential took the relaxation's first steps, and DFT finished it. No distortion of lower symmetry was looked for, except any that an order of spins or orbitals brings, so the crystal may be unstable against one.", "The hull is built from a list of measured and predicted phases of these elements, in the same method. Most of those were relaxed by a learned potential and then loosely by DFT, which in a few left the potential's cell as it was.", "In our tests the cohesive energies of 22 transition metals missed by 0.4 eV per atom on average, and a compound carries its elements' errors in proportion.", "The states at the Fermi level are averaged over about 0.1 eV.", "A label such as Cu1 counts that element's sites, in the structure's order.", "The formation energy is relative to bcc K, fcc Cu and F₂ molecules.", "Our list of phases has no other structure of this formula, so none was compared.", "Without a U, r²SCAN can turn an insulating oxide or halide with moments into a metal.", "r²SCAN can give a metal moments that are too large, or that the real one lacks, and can choose the wrong order."], "caution": "Some of these results are doubtful; see the notes after them.", "values": {"formation_energy_eV_per_atom": -1.885, "energy_above_hull_meV_per_atom": 92, "cohesive_energy_eV_per_atom": 3.69, "band_gap_eV": 0.0, "states_at_fermi_level_per_eV_per_atom": 0.97, "unenhanced_sommerfeld_coefficient_mJ_per_K2_per_mol_of_atoms": 2.29, "density_g_per_cm3": 3.43, "volume_Å3_per_atom": 16.6, "magnetic_order": "ferromagnetic", "kind_of_order_is_decided_in_this_method": false, "net_moment_μB_per_formula_unit": 3.0, "dimensions_of_bonding": 3, "is_polar": false, "nearest_neighbours_Å": {"Cu–F": 1.95, "K–F": 2.72}, "neighbours": {"K": "6 F at 2.72 Å", "Cu1": "6 F (4 at 1.96 and 2 at 2.48 Å) [CuF₆ octahedron, uneven bonds, angles 82 to 99°]", "Cu2": "6 F (4 at 1.95 to 1.98 and 2 at 2.27 to 2.44 Å) [CuF₆ octahedron, uneven bonds, angles 82 to 103°]", "F1": "3 Cu (2 at 1.96 and 1 at 2.44 Å, the nearest two 98° apart) and 1 K at 2.72 Å", "F2": "3 Cu (2 at 1.96 and 1 at 2.27 Å, the nearest two 98° apart)", "F3": "3 Cu (1 at 1.95, 1 at 1.98 and 1 at 2.48 Å, the nearest two 98° apart) and 1 K at 2.72 Å"}, "shortest_distances_of_other_pairs_Å": {"Cu–Cu": 2.95, "K–Cu": 3.29}, "lowest_mixture_of_other_formulas": [{"formula": "CuF2", "space_group": "P2_1/c", "share_of_atoms": 0.577, "formation_energy_eV_per_atom": -1.833, "structure_is_from": "the Materials Project"}, {"formula": "KCuF3", "space_group": "I4/mcm", "share_of_atoms": 0.385, "formation_energy_eV_per_atom": -2.39, "structure_is_from": "the Materials Project"}, {"formula": "Cu", "share_of_atoms": 0.038}], "energy_above_that_mixture_meV_per_atom": 92}, "structure": {"cell": {"a": 11.659, "b": 5.912, "c": 8.017, "beta": 128.63}, "sites": [["K", "2a", 0, 0, 0], ["Cu", "4h", 0, 0.2494, 0.5], ["Cu", "4i", 0.2627, 0, 0.5197], ["F", "4i", 0.0002, 0, 0.6612], ["F", "4i", 0.4977, 0, 0.3386], ["F", "8j", 0.2344, 0.2415, 0.3259]], "relaxed_in": "r²SCAN", "before_relaxation": {"source": "a calculated one from the Alexandria database", "space_group": "C2/m", "cell": {"a": 12.117, "b": 5.971, "c": 7.95, "beta": 128.83}, "sites": [["K", "2a", 0, 0, 0], ["Cu", "4h", 0, 0.2505, 0.5], ["Cu", "4i", 0.2645, 0, 0.5223], ["F", "4i", 0.0019, 0, 0.6643], ["F", "4i", 0.499, 0, 0.3359], ["F", "8j", 0.2311, 0.2413, 0.3197]]}}, "notes_on_the_results": {"notes": ["Through its 6 F, each Cu shares edges with 6 Cu. That count leaves out K.", "The relaxed crystal is itself among the listed phases, one from Alexandria.", "The magnetic order is undecided, since the lowest states are too close to rank with confidence.", "Any gap is under 0.05 eV. Its Fermi level lies less than 0.1 eV above a gap of about 1.1 eV, with 1 electron between them for every 13 atoms."]}, "run_times": {"relaxation_and_ground_state": ["The learned potential PET-MAD, first guess at the structure, which DFT may not use (13 atoms): 10 s on 4 vCPUs (Intel Xeon).", "r²SCAN single point, 3 runs (13 atoms): from 13 s (100 k-points, light settings) to 23 s (96 k-points, spin-polarised, light settings) on 4 vCPUs (Intel Xeon), summing to 55 s.", "r²SCAN single point, 32 runs (spin-polarised): from 6 s (26 atoms, 48 k-points, light settings) to 2.4 min (26 atoms, 240 k-points) on 16 vCPUs, summing to 16 min.", "r²SCAN relaxation, 4 runs (spin-polarised): from 19 s (13 atoms, 192 k-points, 7 steps) to 90 s (26 atoms, 120 k-points, 5 steps) on 16 vCPUs, summing to 4.8 min.", "r²SCAN single point with band energies, 2 runs (13 atoms, 480 k-points, spin-polarised): 42 s (bands at 5 k-points) and 72 s (bands at 298 k-points) on 16 vCPUs (Intel Xeon).", "Together these used 6.2 vCPU-hours."]}}